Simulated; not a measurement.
{"formula": "Ra2Pt3O8", "space_group": "C2/m", "property": "refractive index and optical absorption", "method": {"name": "r²SCAN by independent particles, moved to HSE06's gap, without excitons, local fields, phonons or spin–orbit coupling", "program": "dft", "known_error": "In our tests on 54 crystals with direct gaps over 1.2 eV, it missed the refractive index measured below the gap by 3% on average, while Abbe numbers were about a quarter too high, and absorption near the edge was often only half the measured."}, "notes": ["The onsets share the error of HSE06's gap. We have no test on such crystals, and in our tests on nine compounds of Pd, Pt or Ir without moments, none an oxide, fluoride or chloride, HSE06 missed the measured gap by 0.3 eV on average, either way.", "Coordinates of k are in the reciprocal axes of the conventional cell.", "The remaining notes are on the crystal's structure and ground state.", "Rough estimates, from structures that learned potentials relaxed, put some other structures of this formula higher, and DFT didn't calculate them.", "Nearly all the compounds of Ra from which the hull is built are copies of like elements' compounds, so a missing competing phase is likelier than usual."], "caution": "Some of these results are doubtful; see the notes after them.", "values": {"refractive_index_at_long_wavelengths": 2.26, "electronic_permittivity": 5.1, "refractive_index_at_589_nm": 2.38, "refractive_index_at_589_nm_by_polarisation": {"nearly perpendicular to the bc plane": 2.24, "along b": 2.42, "at 9° from c": 2.46}, "birefringence_at_long_wavelengths": 0.196, "birefringence_at_589_nm": 0.225, "abbe_number": null, "onset_of_direct_absorption_at_1_per_μm_eV": 2.48, "onset_above_band_gap_eV": 0.14, "onset_of_direct_absorption_at_10_per_μm_eV": 3.82, "direct_absorption_at_589_nm_per_μm": 0, "efficiency_of_an_ideal_solar_cell_0.5_μm_thick_by_direct_absorption_percent": 11.3}, "structure": {"cell": {"a": 12.665, "b": 6.373, "c": 5.469, "beta": 109.85}, "sites": [["Ra", "4i", 0.2816, 0, 0.8239], ["Pt", "2a", 0, 0, 0], ["Pt", "4h", 0, 0.2515, 0.5], ["O", "4i", 0.0816, 0, 0.3961], ["O", "4i", 0.4111, 0, 0.5474], ["O", "8j", 0.0892, 0.2209, 0.8847]], "relaxed_in": "r²SCAN", "starting_structure": "a guess, made by putting other elements into another crystal's structure, with its cell estimated from like compounds, by learned potentials and a fit to DFT's volumes"}, "ground_state": {"method": "r²SCAN", "program": "dft", "energy_above_hull_meV_per_atom": 54, "magnetic_order": "none"}, "notes_on_the_results": {"notes": ["Every transition is moved up by 1.32 eV, which makes the least direct gap 2.45 eV, as in HSE06. The band gap in HSE06 is 2.33 eV, and without phonons nothing is absorbed between the two.", "The transition across r²SCAN's least direct gap, at a point near k = (0, 0.22, 0.5), is forbidden or nearly so: its Kane energy 2|p|²/m is under 0.01 eV. No transition at that point up to 3.0 eV higher has a mean Kane energy of 1 eV.", "Some polarisation reaches 1 per μm at 2.45 eV, and at 2.96 eV all of them do, a spread of 0.51 eV. The first polarisation lies at 50° from c and the last along b, 90° apart.", "Up to 9 eV, the mean ε₂, smoothed by 0.1 eV, has peaks of 1.0 at 3.2 eV, 7.3 at 6.5 eV and 5.1 at 7.9 eV.", "The mean index rises by 0.1284 from 656 to 486 nm, for an Abbe number of 10.7, which doesn't count, since the crystal absorbs at or near those wavelengths.", "Sunlight (AM1.5G) offers 8.4 mA/cm² above the band gap of 2.33 eV, of which a film 500 nm thick on a mirror, with no reflection at its front, absorbs 6.1 by direct transitions. With only the radiative loss of a perfect absorber with that gap, a film's efficiency would be 11.3%. That is as uncertain as the absorption near the edge.", "The shift exceeds the gap that it corrects, so the strength of the absorption near the edge is uncertain. If p, d or f levels of Pt form a band edge, spin–orbit coupling mixes them, which can brighten a weak or forbidden transition, though not one that parity forbids, and can shrink the spread between polarisations.", "Spin–orbit coupling, which is left out, widens the least direct gap by 0.09 eV, and may move the onsets by as much.", "The remaining notes are on the crystal's structure and ground state.", "In our tests on compounds of Rh, Ir, Pd, Pt or Au with oxygen or a halogen, so narrow a gap in r²SCAN was typically 45 to 65% narrower than HSE06's, which may itself be too wide."]}, "run_times": {"this_property": ["HSE06 single point with band energies (13 atoms, 75 k-points, bands at 7 k-points): 30 s on 32 vCPUs (Intel Xeon).", "r²SCAN single point with independent-particle optics, 2 runs (13 atoms, 80 k-points): 50 s (1 k-point for the optics, 43 empty bands) and 8.3 min (68 empty bands, k·p interpolation between the k-points) on 4 vCPUs (Intel Xeon).", "Together these used 53 vCPU-minutes."]}}